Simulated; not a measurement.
{"formula": "Cd4SeS3", "space_group": "Pmn2_1", "property": "point defect", "of": {"defect": "F on Se's site"}, "method": {"name": "r²SCAN+rVV10 supercell at one k-point, searched from several starting structures in PBEsol, corrected for its size, and set against HSE06's band edges", "program": "VASP 6.6.1, with our DFT code for the band edges and the permittivity, and pydefect 0.10.1 for the correction"}, "notes": ["Charges from +1 to −1 were calculated, in a supercell of 48 atoms whose images lie 9.9 Å apart. There, at one mean-value k-point, away from Γ, VASP relaxed 13 defect structures with PBEsol, and then, with r²SCAN+rVV10, the best at each charge that the defect held. A relaxation stops, often at its first step in the second functional, once it is predicted to gain under 4 meV more in the first or 8 meV in the second, and that gain is counted. One that runs out of steps may have up to 50 meV left. The size correction (after Kumagai and Oba) uses a static permittivity of 8.8 to 9.4 by axis.", "Only the nearest neighbours are listed, so longer bonds may be left out.", "The remaining notes are on the crystal's structure and ground state.", "The gap in r²SCAN+rVV10 is typically 20 to 30% too narrow, by our tests."], "structure": {"cell": {"a": 8.371, "b": 7.25, "c": 6.812}, "sites": [["Cd", "2a", 0, 0.163, 0], ["Cd", "2a", 0, 0.8217, 0.4838], ["Cd", "4b", 0.2439, 0.6624, 0.9828], ["Se", "2a", 0, 0.1649, 0.6116], ["S", "2a", 0, 0.8295, 0.1113], ["S", "4b", 0.2491, 0.3342, 0.1104]], "relaxed_in": "r²SCAN+rVV10", "starting_structure": "a calculated one from the Alexandria database"}, "values": {"host_band_gap_eV": 2.04, "stable_charges": [1, -1], "transition_levels": [{"charges": "+1/-1", "above_valence_band_eV": 1.92, "below_conduction_band_eV": 0.13}], "formation_energy_with_fermi_level_at_valence_band_top_eV": {"+1": -0.45, "-1": 3.38}, "formation_energy_with_fermi_level_in_mid_gap_eV": 0.57, "growth_for_these_energies": {"favours_the_defect": "most", "chemical_potentials_from_elements_at_0_K_eV": {"F": -3.79, "Se": -1.45}, "in_equilibrium_with": ["elemental Cd", "solid CdSe from the Materials Project", "solid CdF₂ from the Materials Project"]}}, "ground_state": {"method": "r²SCAN+rVV10", "program": "our DFT code", "energy_above_hull_meV_per_atom": 2, "magnetic_order": "none"}, "notes_on_the_results": {"notes": ["Aligned by the mean electrostatic potential, HSE06's valence-band top lies 0.34 eV below r²SCAN+rVV10's, and its conduction-band bottom 0.25 eV above r²SCAN+rVV10's, whose gap is 1.45 eV with the supercell's settings. Unless it is said below, a deep level stays put while those edges move, so its depth changes by that edge's shift.", "The level (+1/−1) takes more than one electron at once (negative U), and there the charge 0 lies 0.10 eV higher by a hydrogen-like estimate.", "At a charge of +1, it has 3 Cd at 2.36 to 2.40 Å, where Se had 4 Cd at 2.64 Å (of which 1 Cd is now 3.73 Å away), and lies 0.5 Å off the site. At a charge of −1, it has 3 Cd at 2.22 to 2.56 Å, where Se had 4 Cd at 2.64 Å (of which 1 Cd is now 3.23 Å away), and lies 1.4 Å off the site, and 2 Cd atoms have moved 0.8 Å towards the defect's site.", "These energies put the crystal 2 meV per atom above its competing phases of other formulas, which is within the functional's error, so it is taken as level with them, which narrows the chemical potentials' range or fixes them.", "F₂ is taken as no richer than at 1000 K and 1 bar, and all else is at 0 K. With the Fermi level less than 0.45 eV above the valence-band top its energy is below zero, so it would form until it had pushed the Fermi level back."], "on_the_method": {"known_error": "Twenty donors' levels were 0.15 eV from measured ones on average, but the seven deeper than 0.1 eV were 0.4 off and the worst 1.4; formation energies were 0.5 eV off for Schottky and Frenkel pairs, nearly all in halides, and a like calculation of neutral oxygen vacancies was 0.8 eV off."}}, "run_times": {"this_property": ["Our DFT code, r²SCAN single point, 2 runs (16 atoms): 15 s (24 k-points) and 40 s (96 k-points) on 4 vCPUs (AMD EPYC).", "Our DFT code, r²SCAN single point with band energies (16 atoms, 24 k-points, bands at 72 k-points): 18 s on 16 vCPUs (AMD EPYC).", "Our DFT code, r²SCAN single point with band energies (16 atoms, 24 k-points, bands at 5 k-points): 21 s on 4 vCPUs (AMD EPYC).", "Our DFT code, HSE06 single point (16 atoms, 36 k-points): 2.8 min on 16 vCPUs (AMD EPYC).", "Our DFT code, r²SCAN single point with band energies (16 atoms, 54 k-points, bands at 4 k-points): 33 s on 4 vCPUs (Intel Xeon Platinum 8259CL).", "Our DFT code, r²SCAN DFPT Γ-point phonons, permittivity and Born charges with their ground state (16 atoms, 36 k-points, 100-point k-mesh for the density and further k-points of its own for the field's response): 7.2 min on 4 vCPUs (Intel Xeon 6975P-C).", "pydefect, finite-size charge corrections, 14 runs: 2 to 3 s each on 4 vCPUs, summing to 32 s.", "Its runs, timed or not, include those on the perfect crystal, and any on an element, but not those behind its hull of competing phases."]}}